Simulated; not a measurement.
{"formula": "Sc3FePd12", "space_group": "P4/mmm", "property": "Bader charges", "method": {"name": "r²SCAN, with Bader's analysis of the density", "program": "our DFT code", "known_error": "In our tests on over 100 crystals, our DFT code's and VASP's mean charges of an element differed by 0.01 e in the median, and by about 0.3 e at most, in perchlorates, where our DFT code's match a calculation with all the electrons."}, "notes": ["Sites are numbered by element in the order of the structure's list, and are given only where an element's atoms differ by 0.05 e or more.", "A Bader charge is not an oxidation state: in a salt it's usually smaller, and in an alloy it also counts how the atoms share the space.", "Our own script averages the atoms' charges, and gives any maximum of the density on a bond between two like atoms of a non-metal or metalloid to those atoms.", "Electrons between the atoms, as in an electride, count as an atom's unless the density has a maximum there.", "The remaining notes are on the crystal's structure and ground state.", "r²SCAN puts the magnetic metals Cr, Fe and Co too low in energy beside many of their compounds, so one that has been made can seem unstable, most of all where that element is among its competing phases.", "r²SCAN can give a metal moments that are too large, or that the real one lacks, and can choose the wrong order."], "structure": {"cell": {"a": 3.948, "c": 15.774}, "sites": [["Sc", "1a", 0, 0, 0], ["Sc", "2g", 0, 0, 0.2534], ["Fe", "1b", 0, 0, 0.5], ["Pd", "1c", 0.5, 0.5, 0], ["Pd", "1d", 0.5, 0.5, 0.5], ["Pd", "2h", 0.5, 0.5, 0.2539], ["Pd", "4i", 0, 0.5, 0.127], ["Pd", "4i", 0, 0.5, 0.3815]], "relaxed_in": "r²SCAN", "starting_structure": "a calculated one from the Alexandria database"}, "values": {"mean_charges_e": {"Sc": 1.66, "Fe": 0.84, "Pd": -0.49}, "charges_of_unlike_sites_e": {"Pd1": -0.56, "Pd2": -0.26, "Pd3": -0.56, "Pd4": -0.55, "Pd5": -0.42}, "mean_basin_volumes_Å3": {"Sc": 9.8, "Fe": 11.0, "Pd": 17.1}}, "ground_state": {"method": "r²SCAN", "program": "our DFT code", "energy_above_hull_meV_per_atom": 8, "magnetic_order": "antiferromagnetic"}, "run_times": {"this_property": ["Our DFT code, r²SCAN single point with Bader charges (32 atoms, 576 k-points, spin-polarised): 6.9 min on 16 vCPUs (AMD EPYC)."]}}